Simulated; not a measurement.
{"formula": "Cu2GeSe3", "space_group": "P31m", "property": "Bader charges", "method": {"name": "r²SCAN, with Bader's analysis of the density", "program": "our DFT code", "known_error": "In our tests on over 100 crystals, our DFT code's and VASP's mean charges of an element differed by 0.01 e in the median, and by about 0.3 e at most, in perchlorates, where our DFT code's match a calculation with all the electrons."}, "notes": ["Sites are numbered by element in the order of the structure's list, and are given only where an element's atoms differ by 0.05 e or more.", "A Bader charge is not an oxidation state: in a salt it's usually smaller, and in an alloy it also counts how the atoms share the space.", "Our own script averages the atoms' charges, and gives any maximum of the density on a bond between two like atoms of a non-metal or metalloid to those atoms.", "Electrons between the atoms, as in an electride, count as an atom's unless the density has a maximum there."], "structure": {"cell": {"a": 6.832, "c": 6.477}, "sites": [["Cu", "1a", 0, 0, 0], ["Cu", "3c", 0.3296, 0, 0.4639], ["Ge", "2b", "1/3", "2/3", 0.9972], ["Se", "1a", 0, 0, 0.3653], ["Se", "2b", "1/3", "2/3", 0.3662], ["Se", "3c", 0.3263, 0, 0.8404]], "relaxed_in": "r²SCAN", "starting_structure": "a calculated one from the Open Quantum Materials Database"}, "values": {"mean_charges_e": {"Cu": 0.44, "Ge": 0.84, "Se": -0.57}, "charges_of_unlike_sites_e": {"Se1": -0.7, "Se2": -0.58, "Se3": -0.53}, "mean_basin_volumes_Å3": {"Cu": 14.9, "Ge": 18.2, "Se": 27.6}}, "ground_state": {"method": "r²SCAN", "program": "our DFT code", "energy_above_hull_meV_per_atom": 94, "magnetic_order": "none"}, "notes_on_the_results": {"notes": ["The remaining notes are on the crystal's structure and ground state.", "Another structure of this formula, a measured one (COD 2108771) in space group Cc, lies 82 meV per atom below the crystal."]}, "run_times": {"this_property": ["Our DFT code, r²SCAN single point with Bader charges (12 atoms, 8×8×8 k-mesh): 46 s on 16 vCPUs (Intel Xeon)."]}}